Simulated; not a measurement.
{"formula": "KVO3", "space_group": "Pbcm", "property": "band gap under pressure", "method": {"name": "r²SCAN, from cells of slightly less and more volume with the shape and atoms relaxed, at 0 K", "program": "dft", "known_error": "In our tests of r²SCAN on nine mostly stiff crystals without moments, the gap's dE/d ln V was on average 1.0 eV from the measured one and its dE/dP 7 meV per GPa, though a soft crystal's error per GPa can be many times that."}, "notes": ["The remaining notes are on the crystal's structure and ground state.", "In a chromate or an alkali metal's vanadate, the gap in r²SCAN can be too wide, as four were by 15 to 23% in our tests."], "caution": "Some of these results are doubtful; see the notes after them.", "values": {"gap_slope_with_pressure_meV_per_GPa": 1.8, "gap_slope_with_log_volume_eV": -0.06, "least_direct_gap_slope_with_log_volume_eV": -0.14, "hydrostatic_bulk_modulus_GPa": 31.9}, "measured": ["Measured: bulk modulus 84.7 GPa (single crystal, isothermal, linear P-V fit, single-crystal XRD)."], "structure": {"cell": {"a": 5.189, "b": 10.683, "c": 5.653}, "sites": [["K", "4d", 0.0616, 0.1041, 0.25], ["V", "4d", 0.4761, 0.8396, 0.25], ["O", "4c", 0.4126, 0.25, 0], ["O", "4d", 0.1594, 0.851, 0.25], ["O", "4d", 0.3932, 0.4787, 0.25]], "relaxed_in": "r²SCAN", "starting_structure": "a measured one from the Crystallography Open Database"}, "ground_state": {"method": "r²SCAN", "program": "dft", "energy_above_hull_meV_per_atom": 0, "band_gap_eV": 3.42, "magnetic_order": "none"}, "notes_on_the_results": {"notes": ["With 2% less and more volume (steps of 0.02 in ln V), and the shape and atoms relaxed, the pressure changes by +0.68 and −0.60 GPa, which is a bulk modulus of 31.9 GPa. Each 1% of volume changes a by 0.44%, b by 0.36% and c by 0.20%.", "The r²SCAN gap changes by +1 meV when squeezed and by −1 meV when stretched, so dE/d ln V is −0.06 eV and dE/dP is 1.8 meV per GPa.", "The least direct gap changes by +3 meV when squeezed and by −3 meV when stretched, so its dE/d ln V is −0.14 eV and its dE/dP is 4.2 meV per GPa.", "A slope of under 1 eV in the volume is within the method's error, so even its sign is unsure."]}, "run_times": {"this_property": ["r²SCAN relaxation in a fixed cell, 6 runs (20 atoms, 144 k-points): from 16 s (3 steps) to 28 s (5 steps) on 16 vCPUs (AMD EPYC), summing to 2.1 min.", "r²SCAN single point with band energies, 3 runs (20 atoms, 36 k-points, bands at 23 k-points): 14 to 16 s each on 4 vCPUs (AMD EPYC), summing to 45 s.", "Together these used 36 vCPU-minutes."]}}